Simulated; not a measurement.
{"formula": "Y8Pd2Cu", "space_group": "C2/m", "property": "relaxed structure and formation energy", "method": {"name": "r²SCAN", "program": "dft", "known_error": "On alloys and other crystals with few anions or none in our tests, it missed measured formation enthalpies by 0.05 eV per atom and volumes by 1.5% on average. Its competing phases and elements may have used any of our builds. Put on one zero, their energies agreed within 0.13 meV per atom in nine of ten, but about one magnetic run in fifty ended in another state."}, "notes": ["A learned potential took the relaxation's first steps, and DFT finished it. No distortion of lower symmetry was looked for, except any that an order of spins or orbitals brings, so the crystal may be unstable against one.", "The hull is built from a list of measured and predicted phases of these elements, in the same method. Most of those were relaxed by a learned potential and then loosely by DFT, which in a few left the potential's cell as it was.", "In our tests the cohesive energies of 22 transition metals missed by 0.4 eV per atom on average, and a compound carries its elements' errors in proportion.", "The states at the Fermi level are averaged over about 0.1 eV.", "A label such as Y1 counts that element's sites, in the structure's order.", "The formation energy is relative to hcp Y (ferromagnetic in r²SCAN, unlike the real metal; the moments lower that metal by about 40 meV per Y atom), fcc Pd (ferromagnetic in r²SCAN, unlike the real metal; the moments lower that metal by about 10 meV per Pd atom) and fcc Cu.", "Our list of phases has no other structure of this formula, so none was compared."], "caution": "Some of these results are doubtful; see the notes after them.", "structure": {"cell": {"a": 17.542, "b": 5.109, "c": 6.771, "beta": 105.63}, "sites": [["Y", "4i", 0.0905, 0, 0.4505], ["Y", "4i", 0.1673, 0, 0.9778], ["Y", "4i", 0.2975, 0, 0.6756], ["Y", "4i", 0.4656, 0, 0.2125], ["Pd", "4i", 0.3125, 0, 0.274], ["Cu", "2a", 0, 0, 0]], "relaxed_in": "r²SCAN", "before_relaxation": {"source": "a calculated one from the Alexandria database", "space_group": "C2/m", "cell": {"a": 17.601, "b": 5.099, "c": 6.796, "beta": 105.27}, "sites": [["Y", "4i", 0.091, 0, 0.4545], ["Y", "4i", 0.1669, 0, 0.9789], ["Y", "4i", 0.2974, 0, 0.6744], ["Y", "4i", 0.4671, 0, 0.2165], ["Pd", "4i", 0.3128, 0, 0.2712], ["Cu", "2a", 0, 0, 0]]}}, "values": {"formation_energy_eV_per_atom": -0.334, "energy_above_hull_meV_per_atom": 60, "cohesive_energy_eV_per_atom": 4.43, "band_gap_eV": 0.0, "states_at_fermi_level_per_eV_per_atom": 0.98, "unenhanced_sommerfeld_coefficient_mJ_per_K2_per_mol_of_atoms": 2.31, "density_g_per_cm3": 5.61, "volume_Å3_per_atom": 26.57, "magnetic_order": "ferromagnetic", "kind_of_order_is_decided_in_this_method": true, "net_moment_μB_per_formula_unit": 0.47, "dimensions_of_bonding": 3, "is_polar": false, "nearest_neighbours_Å": {"Y–Pd": 2.78, "Y–Cu": 2.98}, "neighbours": {"Y1": "1 Cu at 3.04 Å, 2 Pd at 3.35 Å and 10 Y at 3.42 to 3.79 Å", "Y2": "3 Pd (1 at 2.78 and 2 at 3.14 Å), 1 Cu at 2.98 Å and 9 Y at 3.41 to 3.82 Å", "Y3": "3 Pd (1 at 2.80 and 2 at 3.27 Å) and 8 Y at 3.41 to 3.58 Å", "Y4": "1 Pd at 2.83 Å, 2 Cu at 3.07 Å and 8 Y at 3.41 to 3.75 Å", "Pd": "9 Y at 2.78 to 3.35 Å", "Cu": "8 Y (2 at 2.98, 2 at 3.04 and 4 at 3.07 Å) [cube]"}, "lowest_mixture_of_other_formulas": [{"formula": "Y3Pd", "space_group": "Pnma", "share_of_atoms": 0.727, "formation_energy_eV_per_atom": -0.481, "structure_is_from": "the Materials Project"}, {"formula": "YCu", "space_group": "Pnma", "share_of_atoms": 0.182, "formation_energy_eV_per_atom": -0.242, "structure_is_from": "the Materials Project"}, {"formula": "Y", "share_of_atoms": 0.091}], "energy_above_that_mixture_meV_per_atom": 60}, "notes_on_the_results": {"notes": ["DFT often gives a metal weak moments that the real one lacks, so this one's may not be real."]}, "run_times": {"relaxation_and_ground_state": ["The learned potential PET-MAD, first guess at the structure, which DFT may not use (11 atoms): 11 s on 4 vCPUs (AMD EPYC).", "r²SCAN single point, 2 runs (11 atoms): 15 s (120 k-points, light settings) and 28 s (36 k-points, spin-polarised) on 4 vCPUs (AMD EPYC).", "r²SCAN single point, 12 runs (11 atoms): from 13 s (320 k-points) to 41 s (320 k-points, spin-polarised) on 16 vCPUs (AMD EPYC), summing to 3.9 min.", "r²SCAN relaxation (11 atoms, 144 k-points, spin-polarised, 6 steps): 45 s on 16 vCPUs (AMD EPYC).", "r²SCAN single point with band energies (11 atoms, 320 k-points, bands at 233 k-points, spin-polarised): 68 s on 16 vCPUs (AMD EPYC).", "Together these used 96 vCPU-minutes."]}}